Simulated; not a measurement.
{"formula": "Ta2CrRu5B2", "space_group": "P4/mbm", "property": "relaxed structure and formation energy", "method": {"name": "r²SCAN", "program": "dft", "known_error": "On magnetic metals in our tests, it missed measured formation enthalpies by 0.08 eV per atom and volumes by 2% on average. Its competing phases and elements may have used any of our builds. Put on one zero, their energies agreed within 0.13 meV per atom in nine of ten, but about one magnetic run in fifty ended in another state."}, "notes": ["A learned potential took the relaxation's first steps, and DFT finished it. No distortion of lower symmetry was looked for, except any that an order of spins or orbitals brings, so the crystal may be unstable against one.", "The values with spin–orbit coupling rest on a further run, with no atom moved and the spins started along c. All the others leave it out.", "The hull is built from a list of measured and predicted phases of these elements, in the same method. Most of those were relaxed by a learned potential and then loosely by DFT, which in a few left the potential's cell as it was.", "In our tests the cohesive energies of 22 transition metals missed by 0.4 eV per atom on average, and a compound carries its elements' errors in proportion.", "The states at the Fermi level are averaged over about 0.1 eV.", "A label such as Ru1 counts that element's sites, in the structure's order.", "Our list of phases has no other structure of this formula, so none was compared.", "r²SCAN puts the magnetic metals Cr, Fe and Co too low in energy beside many of their compounds, so one that has been made can seem unstable, most of all where that element is among its competing phases. In our tests, the formation energies of CoSb, Co₂P, Zr₂Co, HfCo₂, FeGe, FeSi and Cr₃Si lay about 0.1 to 0.2 eV per atom above measured ones, but those of Pt's alloys with Cr or Fe (CrPt₃, FePt, FePt₃ and Fe₃Pt) lay about as far below.", "r²SCAN can give a metal moments that are too large, or that the real one lacks, and can choose the wrong order."], "structure": {"cell": {"a": 9.248, "c": 2.968}, "sites": [["Ta", "4g", 0.1773, 0.6773, 0], ["Cr", "2a", 0, 0, 0], ["Ru", "2c", 0, 0.5, 0.5], ["Ru", "8j", 0.0709, 0.2149, 0.5], ["B", "4g", 0.3762, 0.8762, 0]], "relaxed_in": "r²SCAN", "before_relaxation": {"source": "a guess, made by putting other elements into another crystal's structure, and relaxing or resizing it with learned potentials", "space_group": "P4/mbm", "cell": {"a": 9.272, "c": 2.962}, "sites": [["Ta", "4g", 0.1771, 0.6771, 0], ["Cr", "2a", 0, 0, 0], ["Ru", "2c", 0, 0.5, 0.5], ["Ru", "8j", 0.0707, 0.2147, 0.5], ["B", "4g", 0.376, 0.876, 0]]}}, "values": {"formation_energy_eV_per_atom": -0.466, "energy_above_hull_meV_per_atom": 0, "cohesive_energy_eV_per_atom": 6.79, "band_gap_eV": 0.0, "states_at_fermi_level_per_eV_per_atom": 0.35, "unenhanced_sommerfeld_coefficient_mJ_per_K2_per_mol_of_atoms": 0.83, "density_g_per_cm3": 12.31, "volume_Å3_per_atom": 12.69, "magnetic_order": "ferromagnetic", "kind_of_order_is_decided_in_this_method": true, "net_moment_μB_per_formula_unit": 1.73, "formation_energy_with_spin_orbit_eV_per_atom": -0.467, "band_gap_with_spin_orbit_eV": 0.0, "states_at_fermi_level_with_spin_orbit_per_eV_per_atom": 0.35, "dimensions_of_bonding": 3, "is_polar": false, "nearest_neighbours_Å": {"Ru–B": 2.16, "Cr–Ru": 2.57, "Ta–B": 2.6}, "neighbours": {"Ta": "3 B (1 at 2.60 and 2 at 2.83 Å), 10 Ru (2 at 2.75, 4 at 2.78 and 4 at 2.91 Å) and 2 Ta at 2.97 Å", "Cr": "8 Ru at 2.57 Å and 2 Cr at 2.97 Å", "Ru1": "4 B at 2.20 Å, 6 Ru (4 at 2.72 and 2 at 2.97 Å) and 4 Ta at 2.75 Å", "Ru2": "2 B at 2.16 Å (87° apart), 2 Cr at 2.57 Å, 6 Ru at 2.72 to 2.97 Å and 4 Ta (2 at 2.78 and 2 at 2.91 Å)", "B": "6 Ru (4 at 2.16 and 2 at 2.20 Å) and 3 Ta (1 at 2.60 and 2 at 2.83 Å)"}, "shortest_distances_of_other_pairs_Å": {"Ta–Cr": 3.41}, "lowest_mixture_of_other_formulas": [{"formula": "Ta3Ru5B2", "space_group": "P4/mbm", "share_of_atoms": 0.667, "formation_energy_eV_per_atom": -0.583, "structure_is_from": "the Materials Project"}, {"formula": "Ru", "share_of_atoms": 0.167}, {"formula": "CrB", "space_group": "I4_1/amd", "share_of_atoms": 0.133, "formation_energy_eV_per_atom": -0.424, "structure_is_from": "the Materials Project"}, {"formula": "Cr", "share_of_atoms": 0.033}], "energy_above_that_mixture_meV_per_atom": -21}, "notes_on_the_results": {"notes": ["The formation energy is relative to bcc Ta, antiferromagnetic bcc Cr, hcp Ru and α-rhombohedral B.", "The relaxed crystal is itself among the listed phases, one built by analogy with a form of Ta₂VRu₅B₂."]}, "run_times": {"relaxation_and_ground_state": ["The learned potential PET-OMat, first guess at the structure, which DFT may not use (20 atoms): 11 s on 4 vCPUs (AMD EPYC).", "r²SCAN single point, 2 runs (20 atoms): 17 s (162 k-points, light settings) and 19 s (40 k-points, spin-polarised) on 4 vCPUs (Intel Xeon).", "r²SCAN single point, 14 runs (spin-polarised): from 8 s (20 atoms, 162 k-points, light settings) to 2.0 min (40 atoms, 176 k-points) on 16 vCPUs, summing to 9.3 min.", "r²SCAN relaxation, 3 runs (spin-polarised): from 18 s (20 atoms, 144 k-points, 5 steps) to 3.5 min (40 atoms, 176 k-points, 5 steps) on 16 vCPUs, summing to 4.4 min.", "r²SCAN single point with band energies (20 atoms, 352 k-points, bands at 114 k-points, spin-polarised): 41 s on 16 vCPUs (AMD EPYC).", "r²SCAN single point with density of states (20 atoms, 108 k-points, 864-point k-mesh for the density of states, spin-polarised): 27 s on 16 vCPUs (AMD EPYC).", "r²SCAN+SOC single point with density of states (20 atoms, 108 k-points, 864-point k-mesh for the density of states): 92 s on 16 vCPUs (Intel Xeon).", "Together these used 4.4 vCPU-hours."]}}